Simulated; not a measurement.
{"formula": "LaCuOS", "space_group": "P4/nmm", "property": "the gap and the moments in a hybrid functional", "method": {"name": "a hybrid functional, starting from the crystal as relaxed in r²SCAN", "program": "dft", "settings": {"hybrid": "PBE0"}, "run_in": "PBE0", "as_run": ["The DFT code calculated the crystal as relaxed in r²SCAN, with no atom moved, in PBE0, which has 25% exact exchange at every range, with the rest of exchange and correlation from PBE."], "in_general": "Bands and any moments are made self-consistent in the hybrid from the ground state's magnetic order, with atoms held and without spin–orbit coupling. The less a crystal screens, the more exact exchange it needs. In our tests against 125 nonmagnetic solids' measured gaps, HSE06 was mostly nearer where PBE0 gave under 5 eV, which averaged 0.5 too wide. PBE0 was nearer above. Beyond 6.5 eV both fell short. The DFT code gives the levels and the moments, and our own scripts find the band edges among them."}, "notes": ["The DFT code calculated the crystal as relaxed in r²SCAN, with no atom moved, in PBE0, which has 25% exact exchange at every range, with the rest of exchange and correlation from PBE."], "structure": {"origin_choice": 2, "cell": {"a": 3.98, "c": 8.536}, "sites": [["La", "2c", 0.25, 0.25, 0.3515], ["Cu", "2a", 0.75, 0.25, 0], ["O", "2b", 0.75, 0.25, 0.5], ["S", "2c", 0.25, 0.25, 0.8419]], "relaxed_in": "r²SCAN", "starting_structure": "a measured one from the Crystallography Open Database"}, "values": {"band_gap_by_PBE0_in_eV": 3.6}, "notes_on_the_results": {"notes": ["Band gap (PBE0): 3.60 eV, direct, at Γ. r²SCAN's own gap is 1.93 eV, and direct."]}, "run_times": {"this_calculation": ["PBE0 single point (8 atoms, 64 k-points): 11 s on 16 vCPUs (Intel Xeon)."]}}